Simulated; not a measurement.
{"formula": "Tl6TaVS8", "space_group": "P-43m", "property": "Bader charges", "method": {"name": "r²SCAN+rVV10, with Bader's analysis of the density", "program": "our DFT code", "known_error": "In our tests on over 100 crystals, our DFT code's and VASP's mean charges of an element differed by 0.01 e in the median, and by about 0.3 e at most, in perchlorates, where our DFT code's match a calculation with all the electrons."}, "notes": ["Sites are numbered by element in the order of the structure's list, and are given only where an element's atoms differ by 0.05 e or more.", "A Bader charge is not an oxidation state: in a salt it's usually smaller, and in an alloy it also counts how the atoms share the space.", "Our own script averages the atoms' charges, and gives any maximum of the density on a bond between two like atoms of a non-metal or metalloid to those atoms.", "The values leave out spin–orbit coupling.", "The remaining notes are on the crystal's structure and ground state.", "The gap in r²SCAN+rVV10 is typically 20 to 30% too narrow, by our tests."], "values": {"mean_charges_e": {"Tl": 0.62, "Ta": 2.03, "V": 1.6, "S": -0.92}, "charges_of_unlike_sites_e": {"S1": -0.96, "S2": -0.87}, "mean_basin_volumes_Å3": {"Tl": 28.9, "Ta": 14.4, "V": 9.8, "S": 29.7}}, "structure": {"cell": {"a": 7.579}, "sites": [["Tl", "3c", 0, 0.5, 0.5], ["Tl", "3d", 0.5, 0, 0], ["Ta", "1a", 0, 0, 0], ["V", "1b", 0.5, 0.5, 0.5], ["S", "4e", 0.1733, 0.1733, 0.1733], ["S", "4e", 0.6643, 0.6643, 0.6643]], "relaxed_in": "r²SCAN+rVV10", "starting_structure": "a calculated one from the Materials Project"}, "ground_state": {"method": "r²SCAN+rVV10", "program": "our DFT code", "energy_above_hull_meV_per_atom": 2, "magnetic_order": "none"}, "run_times": {"this_property": ["Our DFT code, r²SCAN+rVV10 single point with Bader charges (16 atoms, 5×5×5 k-mesh): 37 s on 4 vCPUs (Intel Xeon)."]}}